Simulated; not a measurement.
{"formula": "LaVSe4", "space_group": "P-1", "property": "one free layer's structure and bands, and the energy to peel it off the crystal", "method": {"name": "r²SCAN+rVV10, with HSE06 for the gap that is marked so", "program": "dft", "known_error": "In our tests its exfoliation energies lay within the wide scatter of measurements for three crystals and 35% under the one measurement for a fourth, the gaps of 11 monolayers were on average a fifth narrower than tunnelling spectra give on a substrate (which itself narrows them), and the ionisation energies of three dichalcogenides were within 0.15 eV of the usual values on a substrate, so that with the narrow gaps their affinities came out 0.4 to 0.6 eV too large, while wide-gap BN's ionisation energy was 1.5 eV too small. Those tests were all without HSE06."}, "notes": ["Here k is in the reciprocal vectors of the layer's cell.", "The layer's values leave out spin–orbit coupling.", "The shortest contact between the crystal's layers is Se–Se.", "The layer was relaxed with about 14 Å of vacuum between its images, keeping its symmetry, and wasn't tested for distortions or unstable vibrations. Its cell is converged to about 0.3% by its stress, with any steps made between relaxations in fixed cells.", "The space group and the ground state are the bulk crystal's, as are the sizes of the errors in the later notes, though their warnings about the method hold for the layer too.", "The remaining notes are on the crystal's structure and ground state.", "The gap in r²SCAN+rVV10 is typically 20 to 30% too narrow, by our tests."], "caution": "Some of these results are doubtful; see the notes after them.", "structure": {"free_layer": {"layer_group_in_its_standard_setting": "p-1", "cell": {"a": 6.85, "b": 6.972, "gamma": 93.13}, "columns": ["element", "x", "y", "height_Å"], "atoms": [["La", 0.2302, 0.7853, -0.454], ["La", 0.7698, 0.2147, 0.454], ["V", 0.2522, 0.2806, -1.559], ["V", 0.7478, 0.7194, 1.559], ["Se", 0.2642, 0.5375, -2.883], ["Se", 0.9895, 0.0787, -2.011], ["Se", 0.5058, 0.0865, -1.88], ["Se", 0.7651, 0.6285, -0.63], ["Se", 0.2349, 0.3715, 0.63], ["Se", 0.4942, 0.9135, 1.88], ["Se", 0.0105, 0.9213, 2.011], ["Se", 0.7358, 0.4625, 2.883]], "relaxed_in": "r²SCAN+rVV10"}, "bulk_crystal": {"cell": {"a": 6.881, "b": 7.057, "c": 7.202, "alpha": 88.35, "beta": 87.15, "gamma": 85.49}, "sites": [["La", "2i", 0.2221, 0.2154, 0.0696], ["V", "2i", 0.2439, 0.714, 0.2076], ["Se", "2i", 0.0257, 0.0889, 0.7276], ["Se", "2i", 0.237, 0.6246, 0.9059], ["Se", "2i", 0.2524, 0.4605, 0.3988], ["Se", "2i", 0.5088, 0.0973, 0.7462]], "relaxed_in": "r²SCAN+rVV10", "starting_structure": "a calculated one from the Open Quantum Materials Database"}}, "values": {"exfoliation_energy_meV_per_Å2": 16.3, "exfoliation_energy_meV_per_atom": 66, "layer_band_gap_eV": 1.29, "layer_gap_is_direct": null, "layer_least_direct_gap_eV": 1.35, "layer_least_direct_gap_at": "a point near k = (0, 0.2)", "layer_band_gap_hse06_eV": 1.92, "layer_ionisation_energy_eV": 6.34, "layer_electron_affinity_eV": 5.05, "layer_magnetic_order": "none", "layer_thickness_between_outermost_nuclei_Å": 5.77, "layer_strain_when_freed_percent": {"least": -2.0, "greatest": 0.5}, "layer_spacing_in_the_crystal_Å": 7.19, "shortest_contact_between_layers_Å": 3.59}, "ground_state": {"method": "r²SCAN+rVV10", "program": "dft", "energy_above_hull_meV_per_atom": 137, "magnetic_order": "none"}, "notes_on_the_results": {"notes": ["The layer's gap comes out indirect, with its valence top at a point near k = (0, 0.3) and its conduction bottom at Γ, but by under 0.1 eV, too little for the method to settle.", "In HSE06, by the DFT code, at the same positions and without spin–orbit coupling, the layer's gap is 1.92 eV, direct or nearly so. The crystal's gap in HSE06 is 1.78 eV."]}, "run_times": {"this_property": ["r²SCAN+rVV10 single point, 7 runs (12 atoms, 4×4×4 k-mesh): 8 to 11 s each on 16 vCPUs, summing to 62 s.", "r²SCAN+rVV10 single point, 2 runs (12 atoms, 16 k-points, cell with vacuum): 13 s each on 4 vCPUs (AMD EPYC).", "r²SCAN+rVV10 relaxation in a fixed cell, 5 runs (12 atoms, 16 k-points, cell with vacuum): from 10 s (5 steps) to 15 s (6 steps) on 16 vCPUs, summing to 62 s.", "r²SCAN+rVV10 single point with band energies, 2 runs (12 atoms, 16 k-points, cell with vacuum): 15 s (bands at 61 k-points) and 20 s (bands at 44 k-points) on 16 vCPUs (AMD EPYC).", "HSE06 single point with band energies, 2 runs (12 atoms): 19 s (48 k-points, bands at 4 k-points) and 23 s (9 k-points, bands at 3 k-points, cell with vacuum) on 32 vCPUs.", "Together these used 67 vCPU-minutes."]}}